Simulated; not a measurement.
{"formula": "FeSe2", "space_group": "Pnnm", "property": "relaxed structure and ground state", "method": {"name": "optB88-vdW", "program": "VASP 6.6.1", "in_general": "The crystal is relaxed with density functional theory in VASP, a plane-wave PAW code, using optB88-vdW, a nonlocal van der Waals functional, with spin. DFT starts from a learned potential's guess (PET-MAD or PET-OMat) where that lies near the starting structure, and from the starting structure too where the guess goes far. A few collinear magnetic orders are tried wherever a moment survives, and the relaxation keeps the starting symmetry unless such an order lowers it. All this is at 0 K, for perfectly ordered crystals, without zero-point energy, spin–orbit coupling or a Hubbard U. VASP gives the energies, forces and stresses, and our own optimiser moves the atoms and the cell, with the stress corrected for the finite cutoff."}, "values": {"volume_Å3_per_atom": 16.86, "density_g_per_cm3": 7.02, "formation_energy_eV_per_atom": -0.389, "band_gap_eV": 0.33, "least_direct_gap_eV": 0.84, "magnetic_order": "none"}, "structure": {"cell": {"a": 4.835, "b": 5.807, "c": 3.604}, "sites": [["Fe", "2a", 0, 0, 0], ["Se", "4g", 0.2179, 0.3668, 0]], "relaxed_in": "optB88-vdW", "starting_structure": "a measured one from the Crystallography Open Database", "before_relaxation": {"space_group": "Pnnm", "cell": {"a": 4.788, "b": 5.778, "c": 3.582}, "sites": [["Fe", "2a", 0, 0, 0], ["Se", "4g", 0.2148, 0.3692, 0]]}}, "measured": ["Measured at 198 K: a = 4.788 Å, b = 5.778 Å and c = 3.582 Å (Lavina et al., Crystals, 2018; COD 9017436). The relaxed volume is 2.1% larger. In the measured cell, the relaxed fractional coordinates put every atom within 0.02 Å of its measured place."], "notes_on_the_results": {"notes": ["Relaxed FeSe₂: space group Pnnm, 6 atoms in the primitive cell, 16.86 Å³ per atom, 7.02 g/cm³", "Neighbours: Fe has 6 Se (2 at 2.38 and 4 at 2.39 Å) [FeSe₆ octahedron, angles 82 to 98°]. Se has 3 Fe (1 at 2.38 and 2 at 2.39 Å) and 1 Se at 2.61 Å. The shortest Fe–Fe distance is 3.60 Å.", "Formation energy: −0.389 eV per atom, from ferromagnetic bcc Fe (space group Im-3m) and trigonal Se (space group P3_121).", "Magnetism: no moments. No lower state came from starting with parallel or opposed spins.", "Band gap (optB88-vdW): 0.33 eV, indirect, from a point near k = (0.36, 0, 0) to the zone-boundary point k = (0, 0.5, 0.5). The least direct gap is 0.84 eV, at a point near k = (0, 0.44, 0.36). Here k is in the reciprocal axes of the conventional cell."]}, "run_times": {"this_calculation": ["VASP, optB88-vdW single point, 13 runs: from 22 s (6 atoms, 90 k-points, light settings) to 13 min (6 atoms, 256 k-points, spin-polarised, light settings) on 16 vCPUs, summing to 45 min.", "The learned potential PET-OMat, finite-difference Hessian to precondition DFT's relaxation (6 atoms): 9 s on 4 vCPUs (AMD EPYC).", "VASP, optB88-vdW relaxation (6 atoms, 90 k-points, 3 steps): 50 s on 16 vCPUs (Intel Xeon).", "VASP, optB88-vdW single point with band energies (6 atoms, 200 k-points, bands at 342 k-points): 1.9 min on 16 vCPUs (AMD EPYC).", "Together these used 13 vCPU-hours."]}}